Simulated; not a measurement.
{"formula": "Ca9In4N", "space_group": "I4/m", "property": "orbital make-up of the electronic states", "method": {"name": "r²SCAN, with Löwdin's projections of the states", "program": "our DFT code", "known_error": "In our tests on 61 crystals, our DFT code and VASP agreed within 0.05 eV on a centre and 1 point on a share nine times in ten, but another choice of orbitals often changes a share by 10 to 60% of itself, and typically moves a centre by 0.1 eV, or by 0.3 for an early metal's d and 0.7 for a metal's p."}, "notes": ["Our DFT code projects the states on free atoms' orbitals, made orthogonal by Löwdin's method, and our own script averages over energy, so counts and shares are approximate.", "A shell's centre is the mean energy of the middle 80% of its filled states, over all its element's atoms, and its marks are the means around their 10% and 90% points. Its count includes its share of the bonds, so a formally empty shell has one too.", "What a shell has below the lowest energy that is counted, as in the 2s bands of N, O and F, is left out, so its count can be short.", "Energies are from the Fermi level, and states are counted down to −12 eV, or −17 for In 5s. A shell may have gaps between its marks, so its centre is a mean and needn't be a level. Weight in a distant band can pull a mark far out, and the centre too.", "Densities of states are of both spins, and are converged to about 5%, except beside narrow peaks and in dips. Those at the Fermi level are averaged over about 0.1 eV, so beside a steep edge they take in its tail.", "The rest of the states lies in shells that aren't named, such as most elements' outer s, or in no orbital, as between the atoms. Most metals' empty p shells aren't projected on, so their neighbours' counts and shares take in part of that weight.", "The empty d shell of Ca is projected on for the shares, and not for the counts.", "The d shell of Ca is wide enough to take in part of the neighbours' states, so its weight at the Fermi level can be too high.", "These states are calculated without spin–orbit coupling, which would split In 5p."], "structure": {"cell": {"a": 12.57, "c": 5.266}, "sites": [["Ca", "2a", 0, 0, 0], ["Ca", "8h", 0.1054, 0.3673, 0], ["Ca", "8h", 0.3319, 0.5824, 0], ["In", "8h", 0.1221, 0.758, 0], ["N", "2b", 0, 0, 0.5]], "relaxed_in": "r²SCAN", "starting_structure": "a calculated one, made by putting other elements into a structure from the Materials Project or the Crystallography Open Database and relaxing it with the learned potential PET-OMat"}, "values": {"filled_shells": {"In 5s": {"electrons_per_atom": 1.6, "centre_eV": -5.22, "lower_mark_eV": -6.0, "upper_mark_eV": -3.0}, "In 5p": {"electrons_per_atom": 3.4, "centre_eV": -1.09, "lower_mark_eV": -2.4, "upper_mark_eV": -0.2}, "N 2p": {"electrons_per_atom": 4.9, "centre_eV": -2.25, "lower_mark_eV": -2.8, "upper_mark_eV": -1.2}}, "states_at_the_fermi_level_per_eV_per_atom": 0.78, "mean_states_per_eV_per_atom_in_ranges_from_the_fermi_level": {"−1.5 to 0 eV": 0.65, "−0.3 to 0 eV": 0.63, "0 to 0.3 eV": 0.7, "0 to 1.5 eV": 0.49}, "shares_at_the_fermi_level_percent": {"In 5p": 45, "Ca 3d": 44, "In 5s": 1, "N 2p": 1, "the rest": 9}, "states_at_the_fermi_level_per_eV_per_atom_of_its_element": {"Ca 3d": 0.54, "In 5s": 0.034, "In 5p": 1.23, "N 2p": 0.081}}, "ground_state": {"method": "r²SCAN", "program": "our DFT code", "energy_above_hull_meV_per_atom": 44, "magnetic_order": "none"}, "notes_on_the_results": {"notes": ["Within 1.5 eV of the Fermi level the density of states, per eV and atom and averaged over about 0.1 eV, is highest (0.90) at −0.65 eV. It stays above half of that from −1.53 to +0.38 eV, which reaches beyond those 1.5 eV. Within 1.5 eV of the Fermi level it is lowest (0.27) at +0.60 eV."]}, "run_times": {"this_property": ["Our DFT code, r²SCAN single point with density of states, 2 runs (14 atoms, 8×8×8 k-mesh, 14×14×14 k-mesh for the density of states): 99 s to 2.2 min each on 16 vCPUs (AMD EPYC).", "Of these, the runs added for the analysis of the shells (methods run: r²SCAN) used 26 vCPU-minutes.", "Of these, the runs added for the analysis of the Fermi level (methods run: r²SCAN) used 35 vCPU-minutes.", "A calculation may also rest on runs that weren't added for it."]}}